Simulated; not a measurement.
{"formula": "Sc2CH2", "space_group": "P-3m1", "property": "orbital make-up of the electronic states", "method": {"name": "r²SCAN, with Löwdin's projections of the states", "program": "our DFT code", "known_error": "In our tests on 61 crystals, our DFT code and VASP agreed within 0.05 eV on a centre and 1 point on a share nine times in ten, but another choice of orbitals often changes a share by 10 to 60% of itself, and typically moves a centre by 0.1 eV, or by 0.3 for an early metal's d and 0.7 for a metal's p."}, "notes": ["Our DFT code projects the states on free atoms' orbitals, made orthogonal by Löwdin's method, and our own script averages over energy, so counts and shares are approximate.", "A shell's centre is the mean energy of the middle 80% of its filled states, over all its element's atoms, and its marks are the means around their 10% and 90% points. Its count includes its share of the bonds, so a formally empty shell has one too.", "Energies are from the Fermi level, and states are counted down to −12 eV, or −17 for Sc 3d and C 2p. A shell may have gaps between its marks, so its centre is a mean and needn't be a level. Weight in a distant band can pull a mark far out, and the centre too.", "Densities of states are of both spins, and are converged to about 5%, except beside narrow peaks and in dips. Those at the Fermi level are averaged over about 0.1 eV, so beside a steep edge they take in its tail.", "The rest of the states lies in shells that aren't named, such as most elements' outer s, or in no orbital, as between the atoms. Most metals' empty p shells aren't projected on, so their neighbours' counts and shares take in part of that weight.", "The d shell of Sc is wide enough to take in part of the neighbours' states, so its weight in the filled states and at the Fermi level can be too high."], "values": {"filled_shells": {"Sc 3d": {"electrons_per_atom": 1.7, "centre_eV": null, "lower_mark_eV": null, "upper_mark_eV": -1.1}, "C 2p": {"electrons_per_atom": 3.5, "centre_eV": -1.65, "lower_mark_eV": -3.0, "upper_mark_eV": -1.1}, "H 1s": {"electrons_per_atom": 1.3, "centre_eV": -4.73, "lower_mark_eV": -6.4, "upper_mark_eV": -2.5}}, "states_at_the_fermi_level_per_eV_per_atom": 0.1, "mean_states_per_eV_per_atom_in_ranges_from_the_fermi_level": {"−1.5 to 0 eV": 0.34, "−0.3 to 0 eV": 0.047, "0 to 0.3 eV": 0.18, "0 to 1.5 eV": 0.23}, "shares_at_the_fermi_level_percent": {"Sc 3d": 81, "C 2p": 7, "H 1s": 5, "the rest": 7}, "states_at_the_fermi_level_per_eV_per_atom_of_its_element": {"Sc 3d": 0.21, "C 2p": 0.034, "H 1s": 0.012}}, "structure": {"cell": {"a": 3.364, "c": 5.497}, "sites": [["Sc", "2d", "1/3", "2/3", 0.2249], ["C", "1a", 0, 0, 0], ["H", "2d", "1/3", "2/3", 0.611]], "relaxed_in": "r²SCAN", "starting_structure": "a calculated one, made by putting other elements into a structure from the Materials Project or the Crystallography Open Database and relaxing it with the learned potential PET-OMat"}, "ground_state": {"method": "r²SCAN", "program": "our DFT code", "energy_above_hull_meV_per_atom": 0, "magnetic_order": "none"}, "notes_on_the_results": {"notes": ["Part of Sc 3d lies far down, among the s bands, which pull its lower mark down to −7.2 eV, and can pull its centre too, which comes out at −2.60 eV, so neither is given as a value.", "Within 1.5 eV of the Fermi level the density of states, per eV and atom and averaged over about 0.1 eV, is highest (1.12) at −1.10 eV. It stays above half of that from −1.83 to −0.98 eV, which reaches beyond those 1.5 eV. Within 1.5 eV of the Fermi level it is lowest (0.027) at −0.30 eV."]}, "run_times": {"this_property": ["Our DFT code, r²SCAN single point with density of states (5 atoms, 1,008 k-points, 5,808-point k-mesh for the density of states): 7 s on 4 vCPUs (AMD EPYC)."]}}